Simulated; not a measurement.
{"formula": "CaSb2F12", "space_group": "P-1", "property": "Seebeck coefficient against doping and temperature", "of": {"carriers": "holes"}, "method": {"name": "Boltzmann equation at a constant relaxation time, on HSE06's bands with spin–orbit coupling, as our own script fitted them to its levels and r²SCAN's", "program": "The DFT code and BoltzTraP2 26.3.1", "known_error": "In our only tests with gaps over 1 eV in r²SCAN, on three oxides and TiCoSb, whose gaps reach 2.2 eV, it fell short of all 14 measured coefficients, typically by a third. Our checks add no k-points between the lines that a note describes, so a value can occasionally be off by several times what they show, above all where many bands cross near an edge, as in a supercell."}, "notes": ["Each mass is that of one parabolic band with as many holes and the same conductivity or Seebeck coefficient.", "The values without an axis are for grains of all orientations side by side. In so low a symmetry the axes are the conductivity's principal ones, which are found anew at each doping and temperature.", "While one sign of carrier conducts, the coefficient depends on how the relaxation time changes with energy, and not on its length. The second set of values has scattering in proportion to the density of states, which in doped crystals missed measurements by more, nearly always falling short, and sometimes had the wrong sign.", "Doping only moves the Fermi level in the static crystal's bands, which is crude at 10²¹ per cm³. Phonon drag and polarons are left out, and whether the crystal can be so doped or so heated isn't calculated.", "The remaining notes are on the crystal's structure and ground state.", "The gap of a halide in r²SCAN+rVV10 is typically 25 to 35% too narrow, by our tests."], "caution": "Some of these results are doubtful; see the notes after them.", "values": {"net_doping_per_cm3": [1e+18, 1e+19, 1e+20, 1e+21], "seebeck_coefficient_microvolt_per_K": {"300 K": [863, 664, 466, 268], "600 K": [922, 724, 525, 327], "900 K": [955, 756, 558, 360]}, "seebeck_coefficient_with_scattering_by_density_of_states_microvolt_per_K": {"300 K": [849, 651, 452, 256], "600 K": [936, 738, 540, 343], "900 K": [987, 789, 590, 393]}, "seebeck_coefficient_by_axis_microvolt_per_K": {"best conducting": {"300 K": [856, 657, 459, 260], "600 K": [908, 710, 511, 313], "900 K": [941, 743, 544, 346]}, "second": {"300 K": [864, 665, 467, 268], "600 K": [941, 743, 545, 348], "900 K": [982, 784, 586, 387]}, "third": {"300 K": [876, 678, 480, 282], "600 K": [921, 723, 524, 324], "900 K": [937, 739, 540, 341]}}, "conductivity_over_relaxation_time_1e18_per_ohm_m_s": {"300 K": [0.00067, 0.0067, 0.067, 0.64], "600 K": [0.0004, 0.004, 0.04, 0.39], "900 K": [0.00031, 0.0031, 0.031, 0.31]}, "conductivity_over_relaxation_time_by_axis_1e18_per_ohm_m_s": {"best conducting": {"300 K": [0.00094, 0.0094, 0.094, 0.89], "600 K": [0.00052, 0.0052, 0.052, 0.5], "900 K": [0.00038, 0.0038, 0.037, 0.37]}, "second": {"300 K": [0.00061, 0.0061, 0.061, 0.58], "600 K": [0.00038, 0.0038, 0.038, 0.38], "900 K": [0.00033, 0.0033, 0.033, 0.33]}, "third": {"300 K": [0.00046, 0.0046, 0.046, 0.44], "600 K": [0.00031, 0.0031, 0.031, 0.3], "900 K": [0.00023, 0.0023, 0.023, 0.22]}}, "fermi_level_below_the_valence_band_top_eV": {"300 K": [-0.22, -0.16, -0.1, -0.04], "600 K": [-0.48, -0.36, -0.24, -0.12], "900 K": [-0.75, -0.57, -0.39, -0.21]}, "conductivity_mass_in_electron_masses": {"300 K": [42, 42, 42, 44], "600 K": [70, 70, 70, 72], "900 K": [90, 90, 90, 92]}, "seebeck_mass_in_electron_masses": {"300 K": [17, 17, 17, 17], "600 K": [14, 14, 14, 14], "900 K": [12, 12, 12, 12]}, "highest_power_factor_over_relaxation_time_1e10_W_per_m_K2_s": {"300 K": 4.6, "600 K": 4.2, "900 K": 4.0}, "doping_at_that_power_factor_per_cm3": {"300 K": 1e+21, "600 K": 1e+21, "900 K": 1e+21}, "seebeck_coefficient_at_that_power_factor_microvolt_per_K": {"300 K": 268, "600 K": 327, "900 K": 360}, "gap_of_these_bands_eV": 7.47}, "structure": {"cell": {"a": 5.076, "b": 5.645, "c": 8.608, "alpha": 105.23, "beta": 90.65, "gamma": 115.41}, "sites": [["Ca", "1a", 0, 0, 0], ["Sb", "2i", 0.2349, 0.4784, 0.7255], ["F", "2i", 0.1685, 0.741, 0.2862], ["F", "2i", 0.1938, 0.7225, 0.629], ["F", "2i", 0.2155, 0.7169, 0.9308], ["F", "2i", 0.2929, 0.2723, 0.8587], ["F", "2i", 0.2928, 0.2584, 0.5413], ["F", "2i", 0.3472, 0.2907, 0.216]], "relaxed_in": "r²SCAN+rVV10", "starting_structure": "a guess, made by putting other elements into another crystal's structure, and relaxing or resizing it with learned potentials"}, "ground_state": {"method": "r²SCAN+rVV10", "program": "dft", "energy_above_hull_meV_per_atom": 0, "magnetic_order": "none"}, "notes_on_the_results": {"notes": ["The holes are so heavy that they may hop rather than move in bands, which the calculation assumes.", "The bands are r²SCAN's, corrected by a fit to HSE06's own levels at 40 k-points. Near the edges the fit misses a point that is left out of it by about 3 meV, on average.", "The bands have a gap of 7.47 eV, against a gap of 5.98 eV in r²SCAN with spin–orbit coupling.", "Within 0.3 eV of their top, the valence bands have maxima at the zone-boundary point k = (0, 0, 0.5) (one valley), at the zone-boundary point k = (0, 0, 0.5) (one valley, 0.03 eV lower), at Γ (one valley, 0.05 eV lower), at a point near k = (0.24, −0.17, 0.35) (2 valleys, 0.10 eV lower) and further off at other points. Here k is in the reciprocal axes of the conventional cell. Valleys with a barrier of under 15 meV between them count as one. Where two bands cross, the interpolation can make the crossing look like a valley.", "The sums count the calculated bands' states within 1.2 eV of the band edges, with BoltzTraP2's limit on the Fermi function's argument (fd._FD_XMAX) set to 60. For the second set, our script finds the mean squared velocity at each energy in bins of 0.005 meV, on up to eight randomly shifted k-meshes.", "BoltzTraP2 interpolated the bands from 626 k-points that symmetry leaves distinct, and misses further points near the edges by about 1 meV. The crystal's lattice planes lie up to 8.2 Å apart, so each k-point near a band edge was put on a line of 12 across the zone, at right angles to those planes. As a check, the sums were repeated with lines of half as many, and with a Fourier series that is smoother from one line to the next, each time with other random shifts. That changes the given tables of Seebeck coefficients and conductivities by 2% or less, with a coefficient's size taken as at least 86 μV/K and at most 500.", "The highest power factor is sought among the dopings of 10¹⁷ to 10²¹ per cm³ that give the coefficient the carriers' own sign, and leave the Fermi level within 0.5 eV of the gap. At 300, 600 and 900 K it is still rising at one of those limits."]}, "run_times": {"this_property": ["r²SCAN single point (15 atoms, 48 k-points): 8 s on 4 vCPUs (AMD EPYC).", "r²SCAN single point (15 atoms, 210 k-points): 10 s on 16 vCPUs (AMD EPYC).", "r²SCAN single point with band energies, 2 runs (15 atoms, 48 k-points): 8 s (bands at 44 k-points) and 14 s (bands at 190 k-points) on 16 vCPUs (AMD EPYC).", "r²SCAN+SOC single point with band energies, 4 runs (15 atoms, 48 k-points): from 14 s (bands at 10 k-points) to 40 s (bands at 106 k-points) on 16 vCPUs (Intel Xeon), summing to 1.7 min.", "Gaussian-process model of a hybrid's correction to the bands, 3 runs: 1 s each on 4 vCPUs (AMD EPYC), summing to 3 s.", "HSE06+SOC single point with band energies, 2 runs (15 atoms, 18 k-points, light settings): 68 s (bands at 12 k-points) and 1.8 min (bands at 18 k-points) on 16 vCPUs (Intel Xeon).", "r²SCAN+SOC single point with band energies, 4 runs (15 atoms, 48 k-points): from 74 s to 82 s (both of those: bands at 118 k-points) on 16 vCPUs (Intel Xeon), summing to 5.1 min.", "BoltzTraP2, band interpolation and Boltzmann transport, 3 runs (15 atoms, 21 bands): from 43 s to 55 s (both of those: 626 irreducible k-points) on 4 vCPUs (Intel Xeon), summing to 2.5 min.", "BoltzTraP2, band interpolation and search for valleys (15 atoms, 21 bands, 159 irreducible k-points): 3 s on 4 vCPUs (Intel Xeon).", "Together these used 2.9 vCPU-hours."]}}